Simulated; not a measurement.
{"formula": "Hf5ZnSn3", "space_group": "P6_3/mcm", "property": "Bader charges", "method": {"name": "r²SCAN, with Bader's analysis of the density", "program": "our DFT code", "known_error": "In our tests on over 100 crystals, our DFT code's and VASP's mean charges of an element differed by 0.01 e in the median, and by about 0.3 e at most, in perchlorates, where our DFT code's match a calculation with all the electrons."}, "notes": ["Sites are numbered by element in the order of the structure's list, and are given only where an element's atoms differ by 0.05 e or more.", "A Bader charge is not an oxidation state: in a salt it's usually smaller, and in an alloy it also counts how the atoms share the space.", "Our own script averages the atoms' charges, and gives any maximum of the density on a bond between two like atoms of a non-metal or metalloid to those atoms.", "Electrons between the atoms, as in an electride, count as an atom's unless the density has a maximum there.", "The values leave out spin–orbit coupling."], "values": {"mean_charges_e": {"Hf": 1.13, "Zn": -1.13, "Sn": -1.51}, "charges_of_unlike_sites_e": {"Hf1": 0.93, "Hf2": 1.27}, "mean_basin_volumes_Å3": {"Hf": 16.6, "Zn": 18.8, "Sn": 27.6}}, "structure": {"cell": {"a": 8.573, "c": 5.806}, "sites": [["Hf", "4d", "1/3", "2/3", 0], ["Hf", "6g", 0.2665, 0, 0.25], ["Zn", "2b", 0, 0, 0], ["Sn", "6g", 0.6137, 0, 0.25]], "relaxed_in": "r²SCAN", "starting_structure": "a calculated one from the Open Quantum Materials Database"}, "ground_state": {"method": "r²SCAN", "program": "our DFT code", "energy_above_hull_meV_per_atom": 0, "magnetic_order": "none"}, "run_times": {"this_property": ["Our DFT code, r²SCAN single point with Bader charges (18 atoms, 324 k-points): 33 s on 16 vCPUs (Intel Xeon)."]}}